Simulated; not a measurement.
{"material": "amorphous Ge₂₈Ga₂₅Se₃₃Te₁₄", "family": "selector and phase-change alloys", "design": {"base": "Se", "second": "Ge", "second_percent": 28, "third": "Te", "third_percent": 14, "fourth": "Ga", "fourth_percent": 25}, "nominal_atomic_percent": {"Ga": 25.0, "Ge": 28.0, "Se": 33.0, "Te": 14.0}, "method": "A learned potential (a NEP) cooled 6 melts of about 100 atoms (starting temperature 1200 K) at 0.7 K/ps, under 0.3 GPa, and another, PET-MAD, annealed them. r²SCAN+rVV10 then relaxed each glass's atoms and volume at 0 K. The melts were cooled under a load, which was chosen to bring six trial glasses near their measured densities. So fast a quench leaves more disorder than a real glass has, and the composition may really crystallise or unmix. VASP then calculated the cells in r²SCAN+rVV10 at one k-point, without spin. A cell counts as relaxed if no force is over 0.15 eV/Å. A learned potential proposes how the ions follow a strain or a field, and directions in which it slides are pinned. That can leave one cell's modulus a fifth too high. The moduli are Voigt's averages, an upper bound. Neighbours are counted within 0.4 Å of the sum of their covalent radii but not across four-membered rings, and their means are over the atoms. The mean bond length averages each kind of bond's median. The formation energy is from the elements' crystals and molecules, whose runs had their own cutoff and k-meshes, with no correction. The electrons' responses are plain r²SCAN's. The spectrum is of independent electrons on a finer mesh, with the empty bands raised by HSE06's shift. Tauc's line is fitted where α is 100,000 to 400,000 per cm. The index is at 1550 nm, from that spectrum alone. The index leaves out the defects' absorption, below the Tauc gap or under 0.25 eV in r²SCAN. From that cut up to the foot of the range of Tauc's fit, or to 0.2 eV above the cut if that is higher, ε₂ is capped by a curve of Tauc's form, (1 − cut/E)², which is scaled to meet the spectrum there, so that ε₂ falls to zero with no step. That shape is a choice. The index's standard error holds the cut and the cap still. A nearly gapless cell's index can be a fifth from the others'.", "check_against_measurements": {"summary": "Against measurements on chalcogenide films and glasses, this method's mean error, and its root-mean-square error in a change, were: density 3% low and 4% (32 cases, and 1 with no value); Young's modulus 14% low and 20% (32 cases); index 7% high and 11% (18 cases); dielectric constant κ 4% high and 24% (8 cases, and 2 with no value); Tauc gap 22% low and 29% (27 cases). Over amorphous materials of all sorts, they were 1% high and 2% for 50 bond lengths, and 1% high and 13% for 53 coordination numbers. Between like materials the Tauc gap did no better than predicting no change. There were too few cases to judge dielectric constant κ. No formation energy or thermal conductivity was compared. The check didn't have the cap on the spectrum, so the errors with that are untested.", "properties": {"density": {"bar": "met", "least_change_taken_as_resolved": "10%"}, "Young's modulus": {"bar": "missed, with an error in a change of 20%, against a bar of 13% and 44% for predicting no change", "least_change_taken_as_resolved": "22%"}, "refractive index": {"bar": "missed, with an error in a change of 11%, against a bar of 3.5% and 22% for predicting no change", "least_change_taken_as_resolved": "13%"}, "mean bond length": {"bar": "missed, with an error in a change of 2.7% among films, against a bar of 2% and 22% for predicting no change", "least_change_taken_as_resolved": "4%"}, "mean coordination number": {"bar": "missed, with an error in a change of 13% (15% among films), against a bar of 10% and 69% for predicting no change", "least_change_taken_as_resolved": "17%"}}, "failed": {"Tauc gap, between like materials": "an error in a change of 29%, against a bar of 9% and 24% for predicting no change"}}, "density_g_per_cm3": {"mean": 5.041, "standard_error": 0.028, "cells": 6}, "youngs_modulus_gpa": null, "refractive_index": {"mean": 3.444, "standard_error": 0.048, "cells": 4}, "static_dielectric_constant": {"mean": 17.948, "standard_error": 1.067, "cells": 2}, "tauc_gap_ev": {"mean": 0.876, "standard_error": 0.127, "cells": 4}, "mean_coordination": {"mean": 3.267, "standard_error": 0.023, "cells": 6}, "mean_bond_length_angstrom": {"mean": 2.523, "standard_error": 0.004, "cells": 6}, "formation_energy_ev_per_atom": {"mean": -0.26, "standard_error": 0.005, "cells": 6}, "reuss_lower_bound_on_youngs_modulus_gpa": null, "neighbours": {"Ga": {"Ga": {"number": 0.053, "median_distance_angstrom": 2.44}, "Ge": {"number": 0.547, "median_distance_angstrom": 2.47}, "Se": {"number": 2.507, "median_distance_angstrom": 2.448}, "Te": {"number": 0.82, "median_distance_angstrom": 2.658}}, "Ge": {"Ga": {"number": 0.488, "median_distance_angstrom": 2.47}, "Ge": {"number": 1.583, "median_distance_angstrom": 2.516}, "Se": {"number": 0.917, "median_distance_angstrom": 2.502}, "Te": {"number": 0.643, "median_distance_angstrom": 2.71}}, "Se": {"Ga": {"number": 1.899, "median_distance_angstrom": 2.448}, "Ge": {"number": 0.778, "median_distance_angstrom": 2.502}}, "Te": {"Ga": {"number": 1.464, "median_distance_angstrom": 2.658}, "Ge": {"number": 1.286, "median_distance_angstrom": 2.71}}}, "spectrum": {"note": "Near and below the gap it includes the defect states that so fast a quench leaves. There one cell's transition can dominate, and so coarse a mesh can exaggerate it. Points that those lowest transitions dominate are left out.", "photon_energy_ev": [0.9, 1.4, 1.9, 2.4, 2.9, 3.4, 3.9], "epsilon_2": [3.055, 3.823, 5.44, 7.364, 9.597, 11.218, 12.189]}, "each_cells_hse06_gap_between_levels_at_gamma_ev": [0.777, 0.629, 0.657, 0.757], "hse06_shift_of_the_spectrum_ev": 0.33, "each_cells_refractive_index": [3.369, 3.528, 3.35, 3.526], "notes_on_the_results": {"why_null": "Values of youngs_modulus_gpa and reuss_lower_bound_on_youngs_modulus_gpa that aren't known to be sound are left out.", "remarks": ["Cell 2 gave no response to a field. Its gap in r²SCAN is under 0.25 eV on the spectrum's finer mesh, which is too narrow for a finite field, and its response is left out.", "Cell 3 gave no response to a field. Its gap in r²SCAN is under 0.25 eV on the spectrum's finer mesh, which is too narrow for a finite field, and its response is left out.", "HSE06's highest filled and lowest empty levels at Γ may be a defect's.", "HSE06's shift is how much further apart it puts the six levels on each side of the gap, on average, than r²SCAN does.", "Tauc's line is fitted to the cells' mean r²SCAN spectrum of independent electrons, raised by HSE06's shift, where α is 100,000 to 400,000 cm⁻¹.", "The cells that have a spectrum have a mean density of 5.053 g/cm³.", "The index depends on the place and the shape of its cut. With a linear ramp from 0.2 eV below the cut to 0.2 eV above it, in place of the cap, it would be 3.624."]}, "run_times": ["melt and quench on a learned NEP in LAMMPS, and an anneal on PET-MAD-S 1.6, 6 runs (97 to 103 atoms): 1,043 to 1,399 s each on 4 vCPUs (AMD EPYC, Intel Xeon).", "r²SCAN+rVV10 relaxation in VASP, 6 runs (97 to 103 atoms): 397 to 1,332 s each on 16 vCPUs (AMD EPYC, Intel Xeon).", "r²SCAN response to a field in VASP, 4 runs (97 to 103 atoms): 1,297 to 2,979 s each on 16 vCPUs (AMD EPYC, Intel Xeon).", "r²SCAN+rVV10 force constants in VASP, 4 runs (97 to 103 atoms): 366 to 672 s each on 16 vCPUs (AMD EPYC, Intel Xeon).", "r²SCAN+rVV10 elastic constants in VASP, 6 runs (97 to 103 atoms): 656 to 1,108 s each on 16 vCPUs (AMD EPYC, Intel Xeon).", "HSE06 levels in VASP, 4 runs (97 to 103 atoms): 188 to 264 s each on 16 vCPUs (AMD EPYC).", "r²SCAN optical spectrum in VASP, 4 runs (97 to 103 atoms): 385 to 535 s each on 16 vCPUs (AMD EPYC, Intel Xeon)."]}